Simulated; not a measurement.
{"formula": "CaAl12O19", "space_group": "P6_3mc", "property": "surface energy and band edges", "of": {"face": "(1 0 -1 0)", "termination": "Ca (out of CaAl6O2), with O at 0.14 Å, half a plane of O at 0.79 Å, Al6O2 (out of CaAl6O2) at 1.60 Å and 2 O at 1.71 Å beneath it as cut"}, "method": {"name": "r²SCAN on a slab, with HSE06 for the band edges that are marked so", "program": "dft", "known_error": "In our tests on ten faces, ionisation energies were on average 0.4 eV off in HSE06 and 0.8 in r²SCAN, and up to 1.1 and 1.7 too low (MgO), and seven faces' affinities 0.3 and 0.4 eV off on average, and up to 0.9 and 1.2; the surface energy is untested."}, "notes": ["The band edges are the crystal's own, and leave out the face's states in the gap.", "The cut isn't flat, but goes round some atoms.", "The cut breaks 14.8 Al–O (1.75 to 2.00 Å) and 6.6 Ca–O (2.62 to 2.80 Å) bonds per nm², for the two new faces together.", "The slab is bare and stoichiometric. A learned potential (PET-OMat) chose its cut and starting positions, from which r²SCAN relaxed it, with its middle held. A reconstruction may have been missed.", "The remaining notes are on the crystal's structure and ground state.", "The gap in r²SCAN is typically 20 to 30% too narrow, by our tests."], "caution": "Some of these results are doubtful; see the notes after them.", "values": {"surface_energy_J_per_m2": 1.88, "ionisation_energy_eV": 6.44, "electron_affinity_eV": 1.01, "ionisation_energy_hse06_eV": 7.19, "electron_affinity_hse06_eV": 0.79, "gap_at_face_eV": 4.11, "filled_surface_states_above_valence_top_eV": 0.22, "empty_surface_states_below_conduction_bottom_eV": 1.09, "tensile_surface_stress_averaged_over_directions_N_per_m": 2.9, "outer_atoms_move_out_from_slab_middle_A": {"Ca": -0.46}}, "structure": {"cell": {"a": 5.557, "c": 21.905}, "sites": [["Ca", "2b", "1/3", "2/3", 0.0007], ["Al", "2a", 0, 0, 0.0143], ["Al", "2a", 0, 0, 0.2553], ["Al", "2b", "1/3", "2/3", 0.2832], ["Al", "2b", "1/3", "2/3", 0.4466], ["Al", "2b", "1/3", "2/3", 0.5644], ["Al", "2b", "1/3", "2/3", 0.7271], ["Al", "6c", 0.1677, 0.8323, 0.8645], ["Al", "6c", 0.1693, 0.8307, 0.1463], ["O", "2a", 0, 0, 0.1048], ["O", "2a", 0, 0, 0.4027], ["O", "2b", "1/3", "2/3", 0.2005], ["O", "2b", "1/3", "2/3", 0.8097], ["O", "6c", 0.1547, 0.8453, 0.7026], ["O", "6c", 0.1556, 0.8444, 0.3067], ["O", "6c", 0.1811, 0.8189, 0.5059], ["O", "6c", 0.4965, 0.5035, 0.9047], ["O", "6c", 0.497, 0.503, 0.1064]], "relaxed_in": "r²SCAN", "starting_structure": "a calculated one from the Alexandria database", "slab": {"atoms": 320, "thickness_A": 24.1, "surface_cell": {"a": 5.56, "b": 21.91, "gamma": 90.0}}}, "ground_state": {"method": "r²SCAN", "program": "dft", "energy_above_hull_meV_per_atom": 2, "magnetic_order": "none"}, "notes_on_the_results": {"notes": ["Relaxing forms new Al–O bonds of 1.82 Å in place of severed ones.", "It moves O atoms by up to 1.9 Å, so the values are of a face that has rearranged, and may no longer end as it was cut."]}, "run_times": {"this_property": ["The learned potential PET-OMat, first guess at the structure, which DFT may not use (64 atoms): 11 s on 4 vCPUs (Intel Xeon).", "The learned potential PET-OMat, screening and relaxations of candidate slabs, 8 runs: from 10 s (at most 128 atoms) to 15 min (at most 200 atoms, 4 faces) on 16 vCPUs, summing to 49 min.", "r²SCAN single point, 14 runs: from 18 s (64 atoms, 300 k-points) to 13 min (320 atoms, 30 k-points, cell with vacuum) on 16 vCPUs, summing to 52 min.", "r²SCAN single point, 4 runs (64 atoms): from 57 s (20 k-points) to 2.0 min (24 k-points) on 4 vCPUs (Intel Xeon), summing to 5.2 min.", "r²SCAN single point, 2 runs (320 atoms, 30 k-points, cell with vacuum): 21 to 30 min each on 32 vCPUs (Intel Xeon).", "r²SCAN relaxation in a fixed cell, 2 runs (3 k-points, cell with vacuum, 8 steps): 98 s (320 atoms) and 2.2 min (192 atoms) on 16 vCPUs.", "r²SCAN single point with band energies (320 atoms, 4 k-points, bands at 14 k-points, cell with vacuum): 12 min on 16 vCPUs (Intel Xeon).", "r²SCAN single point with band energies (64 atoms, 16 k-points, bands at 1 k-point): 39 s on 4 vCPUs (Intel Xeon).", "HSE06 single point, 2 runs: 55 s (64 atoms, 16 k-points) and 3.6 min (192 atoms, 3 k-points, cell with vacuum) on 16 vCPUs.", "Together these used 60 vCPU-hours.", "These runs were for 6 cuts of its faces together."]}}